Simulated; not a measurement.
{"formula": "ZnVP2O7", "space_group": "P-1", "property": "relaxed structure and formation energy", "method": {"name": "r²SCAN+U (U = 1 eV on V)", "program": "dft", "known_error": "On oxides and halides with a U in our tests, it missed measured formation enthalpies by 0.03 eV per atom and volumes by 1% on average. Its competing phases and elements may have used any of our builds. Put on one zero, their energies agreed within 0.13 meV per atom in nine of ten, but about one magnetic run in fifty ended in another state."}, "notes": ["DFT took every step of the relaxation. No distortion of lower symmetry was looked for, except any that an order of spins or orbitals brings, so the crystal may be unstable against one.", "The hull is built from a list of measured and predicted phases of these elements, in the same method. Most of those were relaxed by a learned potential and then loosely by DFT, which in a few left the potential's cell as it was.", "The energies of the metals with a U, and of O₂, F₂ and Cl₂, each have a shift that is fitted to measured formation enthalpies.", "A label such as P1 counts that element's sites, in the structure's order.", "The formation energy is relative to hcp Zn, V's fitted energy, black P (measured enthalpies usually start from red P or else from white P, which lies higher) and O₂'s fitted energy.", "In our tests on oxides, the gap in r²SCAN with a U missed measured ones by 0.5 eV on average, and was about as often too wide as too narrow.", "r²SCAN+U can choose the wrong magnetic order, or give one to a crystal that really has none."], "caution": "Some of these results are doubtful; see the notes after them.", "values": {"formation_energy_eV_per_atom": -2.371, "energy_above_hull_meV_per_atom": 21, "band_gap_eV": 1.96, "gap_is_direct": false, "least_direct_gap_eV": 1.98, "density_g_per_cm3": 3.95, "volume_Å3_per_atom": 11.09, "magnetic_order": "antiferromagnetic", "kind_of_order_is_decided_in_this_method": true, "net_moment_μB_per_formula_unit": 0.0, "dimensions_of_bonding": 3, "is_polar": false, "nearest_neighbours_Å": {"P–O": 1.48, "Zn–O": 1.99, "V–O": 2.08}, "neighbours": {"Zn": "6 O (5 at 1.99 to 2.14 and 1 at 2.72 Å) [1 more O at 3.14 Å]", "V": "6 O at 2.08 to 2.24 Å [VO₆ octahedron, angles 77 to 112°]", "P1 and P2": "4 O at 1.48 to 1.62 Å", "O1": "1 P at 1.53 Å and 2 Zn at 2.10 and 2.14 Å", "O2, O3 and O7": "1 P at 1.52 to 1.54 Å, 1 Zn at 1.99 to 2.11 Å and 1 V at 2.14 to 2.24 Å", "O4": "1 P at 1.52 Å and 2 V at 2.14 and 2.16 Å", "O5": "1 P at 1.48 Å and 1 V at 2.08 Å (P–O–V 160°)", "O6": "2 P at 1.58 and 1.62 Å (148° apart) and 1 Zn at 2.72 Å"}, "shortest_distances_of_other_pairs_Å": {"Zn–P": 3.01, "Zn–V": 3.19, "Zn–Zn": 3.21, "V–V": 3.37}, "lowest_mixture_of_other_formulas": [{"formula": "VPO4", "space_group": "Cmcm", "share_of_atoms": 0.364, "formation_energy_eV_per_atom": -2.574, "structure_is_from": "the Materials Project"}, {"formula": "Zn2P2O7", "space_group": "Pbcm", "share_of_atoms": 0.333, "formation_energy_eV_per_atom": -2.282, "structure_is_from": "the Materials Project"}, {"formula": "Zn3V4(PO4)6", "space_group": "P-1", "share_of_atoms": 0.28, "formation_energy_eV_per_atom": -2.454, "structure_is_from": "the Materials Project"}, {"formula": "ZnP2", "space_group": "P4_12_12", "share_of_atoms": 0.023, "formation_energy_eV_per_atom": -0.331, "structure_is_from": "the Materials Project"}], "energy_above_that_mixture_meV_per_atom": 21}, "structure": {"cell": {"a": 5.178, "b": 6.561, "c": 7.709, "alpha": 78.57, "beta": 85.08, "gamma": 71.99}, "sites": [["Zn", "2i", 0.1784, 0.3437, 0.3701], ["V", "2i", 0.1622, 0.8409, 0.8529], ["P", "2i", 0.3066, 0.8078, 0.4251], ["P", "2i", 0.2763, 0.3125, 0.8737], ["O", "2i", 0.1403, 0.6495, 0.4329], ["O", "2i", 0.1538, 0.0381, 0.338], ["O", "2i", 0.0881, 0.547, 0.8233], ["O", "2i", 0.1109, 0.1528, 0.9187], ["O", "2i", 0.4832, 0.2887, 0.0041], ["O", "2i", 0.5792, 0.7311, 0.3152], ["O", "2i", 0.419, 0.7953, 0.6068]], "relaxed_in": "r²SCAN+U (U = 1 eV on V)", "before_relaxation": {"source": "a calculated one from the Materials Project", "space_group": "P-1", "cell": {"a": 5.57, "b": 6.567, "c": 7.422, "alpha": 81.01, "beta": 85.18, "gamma": 72.07}, "sites": [["Zn", "2i", 0.1732, 0.3483, 0.3481], ["V", "2i", 0.2266, 0.8396, 0.8122], ["P", "2i", 0.2749, 0.8042, 0.3889], ["P", "2i", 0.3017, 0.3152, 0.9091], ["O", "2i", 0.1097, 0.6508, 0.4284], ["O", "2i", 0.1213, 0.0407, 0.3299], ["O", "2i", 0.1417, 0.5412, 0.827], ["O", "2i", 0.1801, 0.1399, 0.9013], ["O", "2i", 0.3943, 0.3145, 0.0996], ["O", "2i", 0.4368, 0.7294, 0.2106], ["O", "2i", 0.4444, 0.7838, 0.5486]]}}, "notes_on_the_results": {"notes": ["The crystal's relaxation moved far from the starting structure.", "Through its 6 O, Zn shares edges with 1 Zn, 1 V and 1 P, and corners with 1 V and 5 P. Through its 6 O, V shares edges with 1 Zn and 1 V, and corners with 1 Zn and 6 P. Through its 4 O, P1 shares an edge with 1 Zn, and corners with 3 Zn, 2 V and 1 P (P–O–P 148°). Through its 4 O, P2 shares corners with 2 Zn, 4 V and 1 P (P–O–P 148°).", "Started from a learned potential's guess instead, DFT relaxes the crystal into another form, which isn't clearly lower.", "Another structure of this formula, one from the Materials Project in space group P2_1/c, lies 8 meV per atom below the crystal. That structure has a formation energy of −2.378 eV per atom and 11.2 Å³ per atom, and is listed with 44 atoms in its primitive cell. On its own mesh of k-points, that structure's gap is 2.4 eV in r²SCAN+U (a full calculation may find another magnetic order, and a gap that differs by about 1 eV).", "The Zn₂P₂O₇ in the mixture lies 3 meV per atom below a measured form, which is in space group C2/c (COD 2310787).", "Occupations of the d shells' natural orbitals, out of 1 for each spin, with U = 1 eV on V: V, majority 0.99 × 3, 0.12 × 2 and minority 0.11, 0.10, 0.03 × 3.", "The band gap is indirect, from a point near k = (0.36, 0.24, −0.03) to Γ. The least direct gap lies at Γ. Here k is in the reciprocal axes of the conventional cell."]}, "run_times": {"relaxation_and_ground_state": ["The learned potential PET-OMat, first guess at the structure, which DFT may not use (22 atoms): 13 s on 4 vCPUs (Intel Xeon).", "r²SCAN+U single point, 50 runs (spin-polarised): from 6 s (22 atoms, 48 k-points, light settings) to 47 s (22 atoms, 168 k-points) on 16 vCPUs (AMD EPYC), summing to 12 min.", "r²SCAN+U single point, 2 runs (22 atoms, light settings): 12 s (40 k-points) and 14 s (48 k-points) on 4 vCPUs (AMD EPYC).", "r²SCAN+U relaxation, 4 runs (22 atoms, spin-polarised): from 7 s (24 k-points, 2 steps) to 20 s (24 k-points, 12 steps) on 16 vCPUs (AMD EPYC), summing to 59 s.", "r²SCAN+U single point with band energies, 2 runs (22 atoms, 168 k-points, spin-polarised): 37 s (bands at 22 k-points) and 90 s (bands at 155 k-points) on 16 vCPUs (AMD EPYC).", "Together these used 4.1 vCPU-hours."]}}